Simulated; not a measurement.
{"formula": "Y3ScRu4", "space_group": "P4/mmm", "property": "relaxed structure and formation energy", "method": {"name": "r²SCAN", "program": "dft", "known_error": "On alloys and other crystals with few anions or none in our tests, it missed measured formation enthalpies by 0.05 eV per atom and volumes by 1.5% on average. Its competing phases and elements may have used any of our builds. Put on one zero, their energies agreed within 0.13 meV per atom in nine of ten, but about one magnetic run in fifty ended in another state."}, "notes": ["A learned potential took the relaxation's first steps, and DFT finished it. No distortion of lower symmetry was looked for, except any that an order of spins or orbitals brings, so the crystal may be unstable against one.", "The hull is built from a list of measured and predicted phases of these elements, in the same method. Most of those were relaxed by a learned potential and then loosely by DFT, which in a few left the potential's cell as it was.", "In our tests the cohesive energies of 22 transition metals missed by 0.4 eV per atom on average, and a compound carries its elements' errors in proportion.", "The states at the Fermi level are averaged over about 0.1 eV.", "A label such as Y1 counts that element's sites, in the structure's order.", "The formation energy is relative to hcp Y (ferromagnetic in r²SCAN, unlike the real metal; the moments lower that metal by about 40 meV per Y atom), hcp Sc (ferromagnetic in r²SCAN, unlike the real metal; the moments lower that metal by about 40 meV per Sc atom) and hcp Ru.", "Our list of phases has no other structure of this formula, so none was compared."], "values": {"formation_energy_eV_per_atom": -0.336, "energy_above_hull_meV_per_atom": 48, "cohesive_energy_eV_per_atom": 5.53, "band_gap_eV": 0.0, "states_at_fermi_level_per_eV_per_atom": 0.67, "unenhanced_sommerfeld_coefficient_mJ_per_K2_per_mol_of_atoms": 1.57, "density_g_per_cm3": 7.95, "volume_Å3_per_atom": 18.68, "magnetic_order": "none", "dimensions_of_bonding": 3, "is_polar": false, "nearest_neighbours_Å": {"Sc–Ru": 2.82, "Y–Ru": 2.92}, "neighbours": {"Y1": "8 Ru at 2.92 Å and 6 Y (4 at 3.34 and 2 at 3.43 Å)", "Y2": "8 Ru (4 at 2.92 and 4 at 2.93 Å), 1 Sc at 3.27 Å and 5 Y (4 at 3.34 and 1 at 3.43 Å)", "Sc": "8 Ru at 2.82 Å, 2 Y at 3.27 Å and 4 Sc at 3.34 Å", "Ru1": "8 Y at 2.92 Å and 6 Ru (4 at 3.34, 1 at 3.43 and 1 at 3.45 Å)", "Ru2": "4 Sc at 2.82 Å, 4 Y at 2.93 Å and 6 Ru (1 at 3.07, 4 at 3.34 and 1 at 3.45 Å)"}, "lowest_mixture_of_other_formulas": [{"formula": "Y3Ru2", "space_group": "I4/mmm", "share_of_atoms": 0.469, "formation_energy_eV_per_atom": -0.331, "structure_is_by_analogy": true}, {"formula": "YRu2", "space_group": "P6_3/mmc", "share_of_atoms": 0.281, "formation_energy_eV_per_atom": -0.314, "structure_is_from": "the Materials Project"}, {"formula": "ScRu", "space_group": "Pm-3m", "share_of_atoms": 0.25, "formation_energy_eV_per_atom": -0.559, "structure_is_from": "the Materials Project"}], "energy_above_that_mixture_meV_per_atom": 48}, "structure": {"cell": {"a": 3.34, "c": 13.397}, "sites": [["Y", "1a", 0, 0, 0], ["Y", "2g", 0, 0, 0.256], ["Sc", "1b", 0, 0, 0.5], ["Ru", "2h", 0.5, 0.5, 0.1281], ["Ru", "2h", 0.5, 0.5, 0.3854]], "relaxed_in": "r²SCAN", "before_relaxation": {"source": "a calculated one from the Alexandria database", "space_group": "P4/mmm", "cell": {"a": 3.36, "c": 13.477}, "sites": [["Y", "1a", 0, 0, 0], ["Y", "2g", 0, 0, 0.2561], ["Sc", "1b", 0, 0, 0.5], ["Ru", "2h", 0.5, 0.5, 0.1286], ["Ru", "2h", 0.5, 0.5, 0.3868]]}}, "notes_on_the_results": {"notes": ["No lower state came from starting with parallel spins."]}, "run_times": {"relaxation_and_ground_state": ["The learned potential PET-MAD, first guess at the structure, which DFT may not use (8 atoms): 12 s on 4 vCPUs (AMD EPYC).", "r²SCAN single point, 5 runs (8 atoms): from 8 s (256 k-points, light settings) to 15 s (256 k-points, spin-polarised, light settings) on 4 vCPUs (AMD EPYC), summing to 63 s.", "r²SCAN relaxation (8 atoms, 256 k-points, 4 steps): 17 s on 4 vCPUs (AMD EPYC).", "r²SCAN single point with band energies (8 atoms, 288 k-points, bands at 162 k-points): 23 s on 4 vCPUs (AMD EPYC).", "Together these used 7.7 vCPU-minutes."]}}